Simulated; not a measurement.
{"formula": "Sb2(SO4)3", "space_group": "R-3", "property": "lattice thermal conductivity", "of": {"temperature_K": 300}, "method": {"name": "the phonons' Boltzmann equation by relaxation times, with three-phonon and isotope scattering, and wave-like tunnelling between branches, on forces from r²SCAN", "program": "The DFT code and phono3py 4.13, with our own scripts for the force constants", "known_error": "In our tests near 300 K, some in PBEsol, crystals that were too anharmonic for this method or had imaginary modes came out at 0.3 to 4 times the measured value."}, "notes": ["The crystal is taken as perfectly ordered, and any mixing of its elements on one kind of site, as in a solid solution, would usually lower the conductivity, and greatly if their masses differ widely.", "An element's sites are numbered in the order in which the structure lists them.", "Wavevectors q are in the reciprocal axes of the conventional cell.", "The values leave out spin–orbit coupling.", "The remaining notes are on the crystal's structure and ground state.", "The gap in r²SCAN is typically 20 to 30% too narrow, by our tests.", "With spin–orbit coupling a gap in r²SCAN is usually too narrow, so it needn't be nearer the real one than the gap without."], "caution": "Some of these results are doubtful; see the notes after them.", "values": {"conductivity_W_per_m_K": null}, "structure": {"cell": {"a": 9.461, "c": 20.737}, "sites": [["Sb", "6c", 0, 0, 0.1295], ["Sb", "6c", 0, 0, 0.3618], ["S", "18f", -0.0092, 0.251, 0.7496], ["O", "18f", -0.0081, 0.8162, 0.187], ["O", "18f", 0.0109, 0.2496, 0.0857], ["O", "18f", 0.0355, 0.5137, 0.0687], ["O", "18f", 0.0713, 0.1968, 0.6996]], "relaxed_in": "r²SCAN", "starting_structure": "a calculated one from the Materials Project"}, "ground_state": {"method": "r²SCAN", "program": "dft", "energy_above_hull_meV_per_atom": 21, "magnetic_order": "none"}, "notes_on_the_results": {"notes": ["The conductivity isn't settled, since the fitted force constants give imaginary phonons, among them one of 11i cm⁻¹ at q = (5/12, −1/6, 1/12) (in the Brillouin zone of R-3), with 44% of its kinetic energy on O (15% on O2 and 10% on O3), 37% on Sb (21% on Sb1 and 16% on Sb2) and 19% on S, which may be the fit's error or a real instability.", "With the imaginary modes simply left out, phono3py gives 1.1 W/(m K) at 300 K, as a mean over directions, with principal values from 0.98 to 1.1. That is by relaxation times and tunnelling, and without four-phonon scattering. It may be far off, and counts as no value. In our test in DFT, five real crystals with modes of up to 110i cm⁻¹ came out at 0.3 to 1.9 times their measured conductivities.", "Its harmonic spectrum, by frozen waves, leaves it unsettled whether any mode is imaginary. The lowest came out at 13i cm⁻¹ at q = (1/2, 0, 1/2).", "The remaining notes are on the crystal's structure and ground state.", "The crystal's relaxation moved far from the starting structure.", "The crystal lies 21 meV per atom above another structure of this formula, one from OQMD in space group P2_1/c."]}, "run_times": {"this_property": ["Drawing of randomly displaced supercells: 4 s on 4 vCPUs (AMD EPYC).", "r²SCAN single point, 52 runs: from 9 s (102 atoms, 2 k-points) to 48 s (136 atoms, 2×2×2 k-mesh) on 16 vCPUs, summing to 17 min.", "r²SCAN DFPT permittivity and Born charges with their ground state (34 atoms, 3×3×3 k-mesh, further k-points of its own for the field's response): 4 s on one H100 GPU.", "phono3py, harmonic phonons, after a fit of force constants to given forces (34 atoms, 225 q-points): 4.1 min on 16 vCPUs (AMD EPYC).", "phono3py, phonon Boltzmann transport by relaxation times with three-phonon scattering, after a fit of force constants to given forces (34 atoms, 225 q-points): 10 min on 16 vCPUs (AMD EPYC).", "Together these used 8.5 vCPU-hours and 4 s of an H100."]}}